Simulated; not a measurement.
{"formula": "C18H10N2S2", "space_group": "Pmn2_1", "property": "effective masses", "method": {"name": "r²SCAN+rVV10 without spin–orbit coupling or phonons, as the bare bands' conductivity masses, averaged over each edge's carriers at 300 K", "program": "The DFT code and BoltzTraP2 26.3.1"}, "notes": ["A carrier's mass is the harmonic mean over directions.", "The distance to the next band is the least at one k-point, among the states within 0.1 eV of the edge.", "A density-of-states mass gives the effective density of states at 300 K, and can lie under the conductivity mass where a band isn't parabolic.", "Values are capped at 50 mₑ. A heavier mass is only rough, and the interpolation's noise can make it far too light.", "Coordinates of k are in the reciprocal axes of the conventional cell.", "The remaining notes are on the crystal's structure and ground state.", "In a crystal of molecules, the gap in r²SCAN+rVV10 was typically 35 to 45% narrower than by G₀W₀ in our tests."], "structure": {"cell": {"a": 23.369, "b": 7.449, "c": 3.822}, "sites": [["C", "4b", 0.0581, 0.0455, -0.0015], ["C", "4b", 0.0582, 0.8657, 0.0841], ["C", "4b", 0.1072, 0.1497, 0.071], ["C", "4b", 0.1074, 0.7922, 0.2493], ["C", "4b", 0.1119, 0.6114, 0.3576], ["C", "4b", 0.1552, 0.9092, 0.2996], ["C", "4b", 0.162, 0.5478, 0.5], ["C", "4b", 0.2058, 0.8398, 0.4485], ["C", "4b", 0.2093, 0.6628, 0.5443], ["H", "4b", 0.0751, 0.5241, 0.3284], ["H", "4b", 0.1067, 0.2916, 1.0034], ["H", "4b", 0.1655, 0.4078, 0.5757], ["H", "4b", 0.2419, 0.9287, 0.4844], ["H", "4b", 0.2487, 0.6124, 0.6567], ["N", "4b", 0.1543, 0.0859, 0.2095], ["S", "2a", 0, 0.1518, 0.7943], ["S", "2a", 0, 0.7251, 0.9815]], "relaxed_in": "r²SCAN+rVV10", "starting_structure": "a measured one from the Crystallography Open Database"}, "values": {"electron_mass_mₑ": 8.3, "electron_masses_by_direction_mₑ": {"along c": 6.0, "along a": 7.2, "along b": 19}, "electron_density_of_states_mass_mₑ": 7.3, "effective_density_of_conduction_states_at_300_K_per_cm3": 5e+20, "conduction_bottom_at": "zone-boundary point k = (0, 0.5, 0)", "distance_to_the_next_conduction_band_eV": 0.0, "hole_mass_mₑ": 19, "hole_masses_by_direction_mₑ": {"along c": 7.5, "along b": "over 50", "along a": "over 50"}, "hole_density_of_states_mass_mₑ": 12, "effective_density_of_valence_states_at_300_K_per_cm3": 1.1e+21, "valence_top_at": "zone-boundary point k = (0.5, 0, 0.5)", "distance_to_the_next_valence_band_eV": 0.0}, "ground_state": {"method": "r²SCAN+rVV10", "program": "dft", "energy_above_hull_meV_per_atom": 228, "magnetic_order": "none"}, "notes_on_the_results": {"notes": ["Holes, whose edge lies at the zone-boundary point k = (0.5, 0, 0.5): 7.51 mₑ along c, 67 along b and 80 along a, with a harmonic mean of 18.7. Their density-of-states mass, with all bands and valleys, is 12.2 mₑ. Two bands meet at the edge, to within 5 meV.", "The remaining notes are on the crystal's structure and ground state.", "Its volume ends 6% smaller than in the measured structure from which it began. The calculation leaves out thermal and zero-point expansion."], "on_the_method": {"known_error": "We have no test on crystals of molecules or on bands as narrow as its electrons' and holes', whose masses depend strongly on the functional, and whose real carriers often hop as small polarons."}}, "run_times": {"this_property": ["r²SCAN+rVV10 single point with band energies, 6 runs (64 atoms, 18 k-points): from 12 s (bands at 30 k-points) to 82 s (bands at 320 k-points) on 16 vCPUs, summing to 4.7 min.", "BoltzTraP2, band interpolation and Boltzmann transport (64 atoms, 6 bands, 135 irreducible k-points): 3 s on 4 vCPUs (AMD EPYC).", "Together these used 75 vCPU-minutes."]}}